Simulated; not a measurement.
{"formula": "Rb2Sn2S5", "space_group": "C2/c", "property": "electric field gradients and quadrupole couplings", "method": {"name": "r²SCAN+rVV10", "program": "dft", "known_error": "In our tests on 74 crystals, 83 quadrupole couplings of various elements lay typically 10% from the measured ones, and within 25% four times in five, though small ones can be far off."}, "notes": ["The gradients are for atoms at rest. Vzz is the tensor's principal value of largest size. A coupling is the size of eQVzz/h, for the isotope's tabulated quadrupole moment Q (Stone, IAEA, INDC(NDS)-0833, 2021). A site's number counts its element's sites in the structure's order.", "Spin–orbit coupling is left out, which can move the gradients at and beside Sn. In our tests it moved some heavy elements' by next to nothing, and Bi's in Bi₂Se₃ by over half.", "The remaining notes are on the crystal's structure and ground state.", "The gap in r²SCAN+rVV10 is typically 20 to 30% too narrow, by our tests."], "caution": "Some of these results are doubtful; see the notes after them.", "structure": {"cell": {"a": 11.079, "b": 8.016, "c": 11.772, "beta": 108.52}, "sites": [["Rb", "8f", 0.2263, 0.1712, 0.3195], ["Sn", "8f", 0.095, 0.346, 0.9428], ["S", "4e", 0, 0.8077, 0.25], ["S", "8f", 0.011, 0.3674, 0.1121], ["S", "8f", 0.1916, 0.0585, 0.0352]], "relaxed_in": "r²SCAN+rVV10", "starting_structure": "a guess, made by putting other elements into another crystal's structure, and relaxing or resizing it with learned potentials"}, "values": {"sites": {"Rb": {"Vzz_1e21_V_per_m2": -2.86, "asymmetry": 0.75, "Vzz_axis": "at 52° to its shortest bond (to S)", "isotope": "87Rb", "quadrupole_coupling_size_MHz": 9.23, "highest_NQR_line_MHz": 5.03}, "Sn": {"Vzz_1e21_V_per_m2": -6.2, "asymmetry": 0.3}, "S1": {"Vzz_1e21_V_per_m2": 13.5, "asymmetry": 0.96, "isotope": "33S", "quadrupole_coupling_size_MHz": 22.7, "highest_NQR_line_MHz": 13.0}, "S2": {"Vzz_1e21_V_per_m2": 12.1, "asymmetry": 0.66, "isotope": "33S", "quadrupole_coupling_size_MHz": 20.3, "highest_NQR_line_MHz": 10.9}, "S3": {"Vzz_1e21_V_per_m2": -12.0, "asymmetry": 0.97, "isotope": "33S", "quadrupole_coupling_size_MHz": 20.2, "highest_NQR_line_MHz": 11.6}}}, "ground_state": {"method": "r²SCAN+rVV10", "program": "dft", "energy_above_hull_meV_per_atom": 0, "magnetic_order": "none"}, "notes_on_the_results": {"notes": ["Where the asymmetry is near 1, Vzz's sign and axis say little."]}, "run_times": {"this_property": ["r²SCAN+rVV10 single point with electric field gradients (18 atoms, 96 k-points): 18 s on 16 vCPUs (Intel Xeon)."]}}